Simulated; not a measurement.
{"formula": "BaMnC", "space_group": "P4/nmm", "property": "one free layer's structure and bands, and the energy to peel it off the crystal", "method": {"name": "r²SCAN+rVV10", "program": "dft", "known_error": "Layers with moments or a Hubbard U are all but untested against measurement, and in our tests of r²SCAN+rVV10 on others its exfoliation energies lay within the wide scatter of measurements for three crystals and 35% under the one measurement for a fourth, and of gapless layers only graphene has been compared, whose work function it put 0.3 eV too low."}, "notes": ["The layer's values leave out spin–orbit coupling.", "The free layer keeps the order of spins that it has within the crystal, though the crystal as a whole is antiferromagnetic, and no other was tried.", "r²SCAN can give a metal moments that the real one lacks, so the layer's may be false, and so may the bands that it has with them.", "The layer was relaxed with about 14 Å of vacuum between its images, keeping its symmetry, and wasn't tested for distortions or unstable vibrations. Its cell is converged to about 0.3% by its stress, with any steps made between relaxations in fixed cells.", "The space group and the ground state are the bulk crystal's, as are the sizes of the errors in the later notes, though their warnings about the method hold for the layer too.", "The remaining notes are on the crystal's structure and ground state.", "r²SCAN+rVV10 can give a metal moments that are too large, or that the real one lacks, and can choose the wrong order."], "caution": "Some of these results are doubtful; see the notes after them.", "values": {"exfoliation_energy_meV_per_Å2": 63.0, "exfoliation_energy_meV_per_atom": 132, "exfoliation_energy_without_relaxing_the_layer_meV_per_Å2": 76.6, "layer_band_gap_eV": 0.0, "layer_states_at_fermi_level_per_eV_per_atom": 0.47, "layer_work_function_eV": 3.15, "layer_magnetic_order": "ferromagnetic", "layer_net_moment_μB_per_formula_unit": 1.39, "layer_thickness_between_outermost_nuclei_Å": 5.61, "layer_strain_when_freed_percent": -0.2, "layer_spacing_in_the_crystal_Å": 9.76, "shortest_contact_between_layers_Å": 4.81}, "structure": {"free_layer": {"layer_group_in_its_standard_setting": "p4/nmm", "cell": {"a": 3.532, "b": 3.532, "gamma": 90.0}, "columns": ["element", "x", "y", "height_Å", "moment_within_its_sphere_μB"], "atoms": [["Ba", 0.0, 0.0, -2.806, -0.11], ["Ba", 0.5, 0.5, 2.806, -0.11], ["Mn", 0.0, 0.5, 0.0, 1.93], ["Mn", 0.5, 0.0, 0.0, 1.93], ["C", 0.5, 0.5, -0.944, -0.16], ["C", 0.0, 0.0, 0.944, -0.16]], "relaxed_in": "r²SCAN+rVV10"}, "bulk_crystal": {"origin_choice": 2, "cell": {"a": 3.54, "c": 9.76}, "sites": [["Ba", "2c", 0.25, 0.25, 0.2893], ["Mn", "2a", 0.75, 0.25, 0], ["C", "2c", 0.25, 0.25, 0.9028]], "relaxed_in": "r²SCAN+rVV10", "starting_structure": "a guess, made by putting other elements into a known structure and scaling its cell"}}, "ground_state": {"method": "r²SCAN+rVV10", "program": "dft", "energy_above_hull_meV_per_atom": 50, "magnetic_order": "antiferromagnetic"}, "notes_on_the_results": {"notes": ["Those differ slightly, which adds to the error of any difference between the runs, and can by itself fail a check.", "The layer's energy falls unusually far as it relaxes. That may mean that its electrons have settled in another state than the crystal's, and then its values are false.", "The shortest contact between the crystal's layers is Ba–Ba, which may be partly a chemical bond, unlike those in the van der Waals crystals of our tests."]}, "run_times": {"this_property": ["r²SCAN+rVV10 single point, 2 runs (12 atoms, 1,024 k-points, spin-polarised): 28 s to 2.2 min each on 16 vCPUs (AMD EPYC).", "r²SCAN+rVV10 single point, 2 runs (6 atoms, 256 k-points, spin-polarised, cell with vacuum): 49 to 73 s each on 4 vCPUs (AMD EPYC).", "r²SCAN+rVV10 relaxation in a fixed cell, 3 runs (6 atoms, 256 k-points, spin-polarised, cell with vacuum): from 37 s (4 steps) to 57 s (5 steps) on 16 vCPUs (AMD EPYC), summing to 2.4 min.", "r²SCAN+rVV10 single point with band energies (6 atoms, 256 k-points, bands at 120 k-points, spin-polarised, cell with vacuum): 25 s on 16 vCPUs (AMD EPYC).", "Together these used 96 vCPU-minutes."]}}